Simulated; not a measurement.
{"formula": "V2AlC", "space_group": "P6_3/mmc", "property": "sound speeds, the Debye temperature, and rough estimates of the thermal conductivity", "method": {"name": "Christoffel's equation for sound, starting from the crystal as relaxed in vdW-DF-cx", "program": "VASP 6.6.1", "run_in": "vdW-DF-cx", "by_quantity": ["Debye temperature, longitudinal speed of sound, transverse speed of sound: vdW-DF-cx, from the elastic constants"], "in_general": "The elastic constants, from strained cells in the ground state's own method, give the speeds and the Debye temperature. Cahill's model gives the conductivity of a glass, and Slack's formula a rough one for the crystal, with no scattering calculated and the anharmonicity guessed from Poisson's ratio. In our test on 51 measured crystals, with r²SCAN's elastic constants, Slack's was typically off by a factor of 2.6, either way. The ground state's own program gives the stresses. Our own scripts fit the elastic constants to them, and apply the published formulas."}, "values": {"longitudinal_sound_speed_of_a_polycrystal_in_km/s": 8.58, "shear_sound_speed_of_a_polycrystal_in_km/s": 5.27, "Debye_mean_of_the_sound_speeds_in_km/s": 5.81, "highest_sound_speed_in_any_direction_in_km/s": 8.78, "lowest_sound_speed_in_any_direction_in_km/s": 4.85, "acoustic_impedance_of_a_polycrystal_in_MRayl": 42.6, "Debye_temperature_from_the_elastic_constants_in_K": 761, "least_lattice_thermal_conductivity_at_300_K_by_Cahill's_model_in_W/(m_K)": 1.48, "lattice_thermal_conductivity_at_300_K_by_Slack's_formula_in_W/(m_K)": null}, "structure": {"cell": {"a": 2.884, "c": 13.062}, "sites": [["V", "4f", "1/3", "2/3", 0.5855], ["Al", "2c", "1/3", "2/3", 0.25], ["C", "2a", 0, 0, 0]], "relaxed_in": "vdW-DF-cx", "starting_structure": "a calculated one from the Materials Project"}, "notes_on_the_results": {"notes": ["Sound, from the elastic constants by VASP's vdW-DF-cx: in a polycrystal 8.58 km/s lengthwise and 5.27 in shear, from a bulk modulus of 181 GPa, a shear modulus of 138 GPa and a density of 4.97 g/cm³. Its acoustic impedance is 42.6 MRayl.", "The three waves' speeds in km/s are 8.41, 5.60 and 5.25 along a; 8.22, 5.60 and 5.60 along c. Over all directions they range from 4.85 to 8.78.", "Debye temperature: 761 K, from a mean speed of 5.81 km/s, which is over the single crystal's directions and weights the slowest waves most.", "Cahill's model gives 1.48 W/(m K) at 300 K for the conductivity that its lattice would have as a glass, which is roughly the least that it could have.", "In vdW-DF-cx it is a metal, whose electrons carry and scatter heat, so Slack's estimate is left out."]}, "run_times": {"this_calculation": ["The learned potential PET-OMat, finite-difference Hessian to precondition DFT's relaxation, 4 runs (8 atoms): 8 to 9 s each on 4 vCPUs (AMD EPYC), summing to 33 s.", "VASP, vdW-DF-cx relaxation in a fixed cell for the elastic constants, 4 runs (8 atoms, 3,174 k-points, 3 steps): 5.3 to 44 min each on 16 vCPUs (AMD EPYC), summing to 88 min.", "Together these used 23 vCPU-hours."]}}